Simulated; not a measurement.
{"formula": "TiNb3O6", "space_group": "R-3", "property": "quasiparticle band gap", "method": {"name": "G₀W₀ from r²SCAN with the DFT code's correction for the incomplete basis, without phonons or spin–orbit coupling, but for the values that name the coupling", "program": "The DFT code, with the basis correction from", "known_error": "In our tests on 28 compounds of Ti, V or Cr, G₀W₀ from r²SCAN with the basis correction and the self-energy's diagonal alone missed 9 measured band gaps by 0.3 eV on average (by 6% in the median) and by 0.9 at worst, and was too wide in 7 and too narrow in 2. It lay from 0.27 eV below to 2.61 eV above the 19 measured optical gaps, which excitons can lower, and differed from them by 32% in the median. Spin–orbit coupling was included in 24 of those tests."}, "notes": ["For the gap with spin–orbit coupling, each band edge is moved as the coupling moves it in r²SCAN.", "Coordinates of k are in the reciprocal axes of the conventional cell."], "structure": {"cell": {"a": 7.934, "c": 14.419}, "sites": [["Ti", "6c", 0, 0, 0.2265], ["Nb", "18f", 0.0213, 0.2168, 0.4223], ["O", "18f", 0.027, 0.2062, 0.6733], ["O", "18f", 0.0771, 0.2376, 0.1665]], "relaxed_in": "r²SCAN+U (U = 1.4 eV on Ti)", "starting_structure": "a calculated one from the Materials Project"}, "values": {"band_gap_eV": 1.2, "gap_type": "indirect", "valence_top_at": "Γ", "conduction_bottom_at": "zone-boundary point k = (0, 0.5, 1)", "least_direct_gap_eV": 1.34, "least_direct_gap_at": "zone-boundary point k = (0, 0, 1.5)", "numerical_error_eV": 0.25, "quasiparticle_weight_at_valence_top": 0.72, "quasiparticle_weight_at_conduction_bottom": 0.7, "gap_between_the_same_states_in_r²SCAN_eV": 0.72, "gap_between_the_same_states_with_bare_exchange_eV": 7.8, "band_gap_with_spin_orbit_eV": 1.2, "least_direct_gap_with_spin_orbit_eV": 1.34}, "ground_state": {"method": "r²SCAN+U", "program": "dft", "energy_above_hull_meV_per_atom": 0, "band_gap_eV": 0.76, "magnetic_order": "none"}, "notes_on_the_results": {"notes": ["G₀W₀ starts from r²SCAN without the U, whose gap on this structure is 0.71 eV.", "On 27 k-points, with the screening and the empty bands cut off at 100 eV, G₀W₀'s gap is an unconverged 1.31 eV between the final edge states. Extrapolating the mesh, from 9 and 27 points, changes that by −0.01 eV. The DFT code's own correction for the incomplete basis, taken from two further runs on that finer mesh, one without it and one with it and with the program's own choice of bands and screening cutoff, changes it by −0.11 eV. An edge lies between the mesh's points, where the correction is interpolated. The numerical error is about ±0.25 eV, mostly from the basis. The basis's share of that error isn't measured for this crystal, but is taken as 40% of the correction, and at least 0.25 eV.", "The compact d levels of Ti converge very slowly with the basis in GW, so where they form a band edge, the gap rests on the DFT code's correction for that basis, and may be off by a few tenths of an eV. Its accuracy isn't established for Ti, where the error may be larger.", "Spin–orbit coupling changes r²SCAN's gap by under 0.02 eV.", "As is usual, this G₀W₀ takes only the self-energy's diagonal, and linearises the quasiparticle equation. The weights Z are from the runs without the basis correction.", "The DFT code gives the quasiparticle levels and their correction for the basis, and our own scripts extrapolate them in k-points and interpolate them onto a denser mesh of k-points."]}, "run_times": {"this_property": ["G₀W₀@r²SCAN quasiparticle energies with their ground state (20 atoms, 9 k-points, 682 bands, 100 eV screening cutoff): 16 s on 4 vCPUs (AMD EPYC).", "G₀W₀@r²SCAN quasiparticle energies with their ground state (20 atoms, 3×3×3 k-mesh, 682 bands, 100 eV screening cutoff): 11 s on 16 vCPUs (AMD EPYC).", "r²SCAN+U single point with band energies, 2 runs (20 atoms, 162 k-points): 6 s (bands at 5 k-points) and 7 s (bands at 1 k-point) on 16 vCPUs (AMD EPYC).", "G₀W₀@r²SCAN quasiparticle energies without the basis correction, with their ground state (20 atoms, 3×3×3 k-mesh, 682 bands, 100 eV screening cutoff): 36 s on 4 vCPUs (Intel Xeon).", "G₀W₀@r²SCAN quasiparticle energies with the basis correction, with their ground state (20 atoms, 3×3×3 k-mesh, 447 bands, 100 eV screening cutoff): 45 s on 4 vCPUs (Intel Xeon).", "r²SCAN single point (20 atoms, 50 k-points): 9 s on 4 vCPUs (AMD EPYC).", "r²SCAN single point (20 atoms, 162 k-points): 8 s on 16 vCPUs (AMD EPYC).", "r²SCAN single point with band energies, 2 runs (20 atoms, 80 k-points): 7 s (bands at 34 k-points) and 16 s (bands at 104 k-points) on 16 vCPUs (AMD EPYC).", "r²SCAN single point with band energies (20 atoms, 80 k-points, bands at 1 k-point): 12 s on 4 vCPUs (AMD EPYC).", "r²SCAN+SOC single point with band energies (20 atoms, 4×4×4 k-mesh, with a search for the band edges over many further k-points): 13 s on 16 vCPUs (AMD EPYC).", "Together these used 26 vCPU-minutes."]}}